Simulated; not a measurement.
{"formula": "Ag2HfSn", "space_group": "P4/mmm", "property": "optical response and colour of a metal", "method": {"name": "r²SCAN", "program": "dft", "known_error": "In our tests on 21 metals, its reflectance near 633 nm missed the measured one by 4 percentage points in the median, but by 19 to 28 in copper, TiN and AuAl₂, and in an earlier test by 38 in VN."}, "notes": ["The spectrum is that of independent particles, without local fields or spin–orbit coupling. The free electrons' damping isn't calculated, but taken as 0.1 eV. The transitions between bands are smeared by 0.1 eV, and their lifetimes, which would smooth peaks and dips, are left out.", "A reflectance is a flat surface's at normal incidence, and the colour is that of its mirror reflection in daylight. They and ε are means over polarisations. The film is free-standing and has that mean ε, and the sunlight is AM1.5G. The sphere is far smaller than the wavelength, and a value for a range is a mean over photon energy. The dip is the lowest clear local minimum from 390 to 750 nm, and its place is only rough.", "r²SCAN puts the filled d bands of Ag too high, so any transitions from them begin too low, in a true metal by some tenths of an eV.", "The lowest plasmon is taken as the first energy at which ε₁ rises through zero with an ε₂ under 2, or under 5 if that zero is sharp. The strongest peak of energy loss can lie far higher. Over 8 eV ε₁ often grazes zero, so the plasmon can be many eV wide, and another zero could have counted. Its energy hasn't been tested against measurement."], "values": {"unscreened_plasma_energy_of_free_electrons_eV": 4.32, "least_unscreened_plasma_energy_over_polarisations_eV": 3.13, "polarisation_of_plasmon_and_onset": "across c", "lowest_plasmon_eV": 12.9, "interband_onset_eV": null, "reflectance_percent": {"450 nm": 46, "550 nm": 50, "633 nm": 45, "650 nm": 45}, "permittivity_at_633_nm": {"ε1": 7.3, "ε2": 16}, "dip_in_reflectance": {"wavelength_nm": 650, "reflectance_percent": 45}, "interband_ε2": {"0.5 eV": 39, "0.75 eV": 24, "1 eV": 19, "1.25 eV": 17, "1.5 eV": 15, "2 eV": 16, "3 eV": 14, "5 eV": 7.7}, "colour_CIELAB": {"L*": 75, "a*": -3, "b*": 2, "C*": 4}, "sunlight_absorbed_by_an_opaque_piece_percent": 47, "daylight_through_a_10_nm_film_percent": 24, "width_of_hyperbolic_range_eV": 0.0, "absorption_of_a_small_sphere_in_water_um2_per_um3": {"400 to 700 nm": 14, "700 to 1350 nm": 7.1}, "mean_interband_ε2_from_800_to_2500_nm": 21}, "structure": {"cell": {"a": 4.126, "c": 4.624}, "sites": [["Ag", "2e", 0, 0.5, 0.5], ["Hf", "1a", 0, 0, 0], ["Sn", "1c", 0.5, 0.5, 0]], "relaxed_in": "r²SCAN", "starting_structure": "a calculated one from the Alexandria database"}, "ground_state": {"method": "r²SCAN", "program": "dft", "energy_above_hull_meV_per_atom": 106, "magnetic_order": "none"}, "notes_on_the_results": {"notes": ["The free electrons' plasma energy is 4.32 eV (4.8 across c and 3.1 along c). The plasmon is given for light polarised across c, where the crystal conducts best. That polarisation's ε₁ first rises through zero at 1.57 eV, but with an ε₂ of 14 that is too damped to count as a plasmon. The lowest zero that is sharp, or has little loss, is the plasmon at 12.90 eV.", "Up to 8 eV, the mean ε₂ of the transitions between bands has a local peak of 20 at 2.2 eV. For light polarised across c, the ε₂ of the transitions between bands is already over 1 at 0.3 eV, the lowest energy that is looked at, so no onset is given. A clear window, in which it stays under 1 just above the plasmon, is looked for only where the plasmon lies under 5 eV.", "At 633 nm, depending on the polarisation, it reflects 44% across c and 48% along c, a contrast of 4 points.", "The absorption of a small sphere of it in water has no strong, clear peak between 0.5 and 5 eV, but rises to 68 μm² per μm³ by 5 eV. The sphere's plasmon needs ε₁ near −3.5 and a small ε₂.", "From 0.62 eV to 1.56 eV, ε₁ is negative for one polarisation and positive for another, and that is the widest of several such stretches. But to count as hyperbolic it has to be larger in size than ε₂ in both, and no such range is 0.05 eV wide. Within that stretch it comes nearest at 1.00 eV, where ε is −19 + 22i across c and 15 + 18i along c."]}, "run_times": {"this_property": ["r²SCAN single point with independent-particle optics (4 atoms, 768 k-points, 384-point k-mesh for the optics, 70 bands, k·p interpolation between the k-points): 51 s on 4 vCPUs (Intel Xeon)."]}}